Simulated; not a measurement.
{"title": "A matched pair for the selective deposition of HfO₂: HfCp(OMe)₃, with no inhibitor, on Cu(111) and on Al₂O₃", "precursor": "HfCp(OMe)₃ [(cyclopentadienyl)trimethoxohafnium]", "series": ["Selective deposition: each precursor, with no inhibitor, on two surfaces. The first is bare Cu(111), and the second is amorphous Al₂O₃ with 7.2 OH per nm²", "Selective deposition: HfCp(OMe)₃ [(cyclopentadienyl)trimethoxohafnium], with no inhibitor, on two surfaces. The first is bare Cu(111), and the second is each member in turn"], "method": "Plane-wave PAW DFT, on periodic slabs. Learned potentials quenched any glass and proposed the poses and paths, and r²SCAN+rVV10 refined the lowest, so it gives the structures, bond lengths and charges. The other functionals' energies are single points on those structures, with hybrids only where the slab has a gap. A lower pose or path may exist, and only a few sorts of first reaction were searched.", "known_errors": "Such calculations failed our test of whether they predict a measured selectivity. A kinetic rule, which we fixed beforehand, turned their energies into a call of growth on one surface, on the other, or with no selectivity. It was right for 22 of 50 published cases (44%), where always saying “no selectivity” is right for 25. Of the 25 selective cases it got 6 and had 3 backwards, and it called 9 of the other 25 selective. Where all the functionals agreed it was right for 19 of 38. On 24 further cases it got 11, as does that same guess. This tests the slabs, the energies and that rule together, and says nothing of any one energy's accuracy. The simpler comparisons of rates that are given here weren't tested themselves, and neither they nor the methods' agreement should be read as a forecast of whether or where a film grows. Each surface is one small, ideal patch, which is taken to stay as it is. A rate is that of the most reactive site that was found, however scarce, so a face with few such sites can seem as reactive as one with many. Steps, grain boundaries, dirt, later reactions, the precursor's decomposition in the gas and the growth of nuclei are left out, so a ratio of first steps' rates isn't a film's selectivity. This method's transition states missed our check against measurements: r²SCAN+rVV10 put 18 of 19, mostly of small molecules on silicon and metals, lower against the gas than experiments do, and was off by 0.38 eV on average (76% of their mean size, or 3.7 decades in a rate at 250 °C), and rev-vdW-DF2 by 0.30 eV (59%). A second check judged r²SCAN+rVV10's mean errors by pass marks that we fixed beforehand. Its measurements are mostly of small molecules, and its desorptions mostly of weakly bound ones, near 200 K. The 55 free-energy barriers to desorption from metals were 22% off, mostly too high, which passes, but is no better than guessing one value for all (rev-vdW-DF2 was 30% off, mostly too low, and misses). Without Au and Ag r²SCAN+rVV10's error is 32%, which would miss. The 31 on bare oxides and graphite were 18% off, which passes (rev-vdW-DF2 was 29% off, and misses). The 20 prefactors of desorption were 1.5 decades off, mostly too high, which only just passes, but is no better than guessing one value for all. The 16 free-energy barriers to a first reaction on metals were 26% off, mostly too low, which misses (rev-vdW-DF2 was 26% off, mostly too low, and misses). The 14 free-energy barriers to a layer's decomposition on metals were 51% off, mostly too high, which misses, and is no better than guessing one value for all (rev-vdW-DF2 was 50% off, and misses). The worst was four times too high, in a perfect layer that left its fragments no free site, and 3 more layers gave no value. The 10 chances that a precursor reacts at a collision were 4.2 decades off, too high in 8, which misses, and is no better than guessing one value for all (rev-vdW-DF2 was 4.0 decades off, too high in 8, and misses). About half of those references are our estimates from the dose that saturates a face, whereas the calculation is for its best site. The 12 chances that H₂ or CH₄ reacts at a collision with a metal were 1.6 decades off, too high in 12, which passes (rev-vdW-DF2 was 1.0 decades off, too high in 10, and passes). The 43 full layers' densities were 27% off, which misses. On metals the outcome was right for 42 of 43 molecules that react on heating, and 18 of 27 that leave whole, which misses. Another 5 of its slowest cases hadn't ended. No rate was checked for a precursor of Mo, Ru or Hf, on a native oxide, or for any precursor on a layer. The Al₂O₃ slab isn't in its lowest form. The values here count from the slab as it was prepared, unless they say otherwise.", "definitions": "Energies are electronic ones, in eV, with no zero-point term. A binding energy, a top and a reaction energy count from the surface and the molecule apart, and are negative where they lie lower. A reaction's top is its highest saddle, or what stands in for one, and its products may lie higher still. Its barrier is that top above the whole molecule's bound state, as it's given. No barrier was searched between that state and the gas or a path's start, so the desorption barrier is taken as the binding's size. A reaction's values are those of the site where its path was followed, and its product may lie lower at another. A table of the fastest reaction's rates takes each method's own fastest at each temperature. A star marks what is bound to the surface, and ·H a molecule or ligand that has taken up a hydrogen.", "rates": {"about": "Rates are by transition-state theory, from each named method's energies on r²SCAN+rVV10's structures, with a value for each temperature. The spread is the range of the methods' logarithms. rev-vdW-DF2 and optB88-vdW are close kin, so their agreement shows little. Gases are ideal, with their translation, rigid rotation, symmetry number and spin. Calculated vibrations are r²SCAN+rVV10's harmonic ones, of the whole molecule and of the surface's light atoms that it engages. A small imaginary one counts as real, and any under 50 cm⁻¹ is raised to that. Estimated vibrations come from a rule of ours, which turns a gas's rigid motions into soft vibrations and is fitted to calculated ones, so their prefactors are only typical ones. On 919 calculated states, most of them outside that fit, it misses the free energy's thermal part by 12% on average (about 13-fold in a rate at 280 °C), and by far more with bulky ligands, so it's shifted to match a like calculated state where there is one. Every site is taken to cover 0.2 nm², to match the calculated one, to ignore its neighbours and to trap each molecule that strikes it while it's empty. Desorption follows from that by detailed balance. “At once” marks a constant over kT/h, about 10¹³ s⁻¹, where this theory fails and no spread is given. A reaction's rate is how fast an unreacted site is converted for good, if that were its only reaction. A product can fall back until its by-product leaves, or until a further step uses it up, which is assumed to take a second. Only the time that a site spends unreacted is counted, so a rate can exceed that step's. An H atom that splits off an arriving molecule on a metal is assumed not to return. The rate includes the wait for a molecule, so it can't exceed the collisions, and methods that all reach that limit may still differ on the barrier. Tunnelling, other conformers and a weakly bound molecule's free gliding are left out, so the spread isn't the whole error. These are single steps on an ideal face, and not rates of growth.", "celsius": [150, 250, 350], "pressures_Pa": {"precursor": 10}}, "surfaces": {"Cu(111)": {"is": "bare Cu(111)", "work_function_eV": {"r²SCAN+rVV10": 4.93}}, "Al₂O₃": {"is": "amorphous Al₂O₃ with 7.2 OH per nm²", "note": "This is one patch of 1.1 nm² of one glass, whose sites differ from each other and from other patches'.", "slab's_band_edges_from_the_vacuum_eV": {"r²SCAN+rVV10": {"highest_filled": -6.72, "lowest_empty": -2.14}, "HSE06-D3(BJ)": {"highest_filled": -7.6, "lowest_empty": -1.92}}}}, "precursor_on_the_clean_surfaces": {"Cu(111)": {"cell": "0.88 nm², 64 atoms before the gas, 4×4 k-points and 540 eV", "whole_molecule": {"held_by": "2 bonds between its Hf and the face's Cu and 2 bonds between its O and the face's Cu", "shortest_distances_Å": {"its Hf to the face's Cu": 2.89, "its O to the face's Cu": 2.01}, "its_most_stretched_bond": "Hf–O, by 8%", "bader_charge_of_the_bound_molecule_e": -0.11, "binding_energy_eV": {"r²SCAN+rVV10": -1.34, "rev-vdW-DF2": -0.82, "optB88-vdW": -1.05, "spread": "0.52 eV (39%)"}, "vibrations": "calculated", "desorption": {"log10_prefactor_per_second_at_250_C": 20.2, "log10_rate_constant_per_second": {"r²SCAN+rVV10": [5.1, 8.0, 10.0], "rev-vdW-DF2": [11.3, 13.0, "at once"], "optB88-vdW": [8.6, 10.8, 12.3], "spread": [6.2, 5.0, null]}}}, "fastest_reaction_by_r²SCAN+rVV10_at_250_C": {"equation": "HfCp(OMe)₃ → Hf(OMe)₃* + C₅H₅*", "doubts": ["Some of these results are doubtful; see the notes after them."], "sort": "scission of its Hf–C₅H₅ bond", "lengths_at_its_top_Å": {"Hf–C, parting": 3.68}, "bader_charge_of_the_gas's_atoms_at_its_end_e": 0.06, "barrier_eV": {"r²SCAN+rVV10": 0.76, "rev-vdW-DF2": 0.79, "optB88-vdW": 0.84, "spread": "0.08 eV (11%)"}, "top_eV": {"r²SCAN+rVV10": -0.57, "rev-vdW-DF2": -0.03, "optB88-vdW": -0.21, "spread": "0.54 eV (95%)"}, "reaction_energy_eV": {"r²SCAN+rVV10": -1.65, "rev-vdW-DF2": -1.14, "optB88-vdW": -1.29, "spread": "0.51 eV (31%)"}, "vibrations": "calculated", "log10_prefactor_per_second_at_250_C": 12.6, "notes_on_the_results": {"doubts": ["On its path the molecule comes near its periodic image, so the values include that contact."]}}, "log10_rate_of_the_fastest_reaction_per_site_per_second": {"r²SCAN+rVV10": [3.0, 1.6, -0.4], "rev-vdW-DF2": [-3.5, -3.6, -4.5], "optB88-vdW": [-1.3, -1.9, -3.3], "spread": [6.5, 5.2, 4.1]}, "other_reactions": [{"equation": "HfCp(OMe)₃ → Hf(C₅H₅)(OMe)₂* + OMe*", "doubts": ["Some of these results are doubtful; see the notes after them."], "r²SCAN+rVV10": {"top_eV": -0.75, "reaction_energy_eV": -1.08}, "notes_on_the_results": {"doubts": ["At 250 °C its product mostly falls back.", "On its path the molecule comes near its periodic image, so the values include that contact.", "Its reaction energy is that of a lower form of the product, to which no way was calculated."]}}, {"equation": "HfCp(OMe)₃ → C₈H₁₃HfO₃* + H*, by C–H scission", "doubts": ["Some of these results are doubtful; see the notes after them."], "r²SCAN+rVV10": {"top_eV": -0.17, "reaction_energy_eV": -1.22}, "notes_on_the_results": {"doubts": ["On its path the molecule comes near its periodic image, so the values include that contact.", "Its reaction energy is that of a lower form of the product, to which no way was calculated."]}}]}, "Al₂O₃": {"cell": "1.11 nm², 111 atoms before the gas, 1×1 k-points and 540 eV", "whole_molecule": {"held_by": "1 bond between its Hf and the face's O, 1 bond between its O and the face's Al and 3 hydrogen bonds between its O and the face's H", "shortest_distances_Å": {"its Hf to the face's O": 2.1, "its O to the face's Al": 1.89, "its O to the face's H": 1.66}, "its_most_stretched_bond": "Hf–O, by 11%", "bader_charge_of_the_bound_molecule_e": -0.06, "binding_energy_eV": {"r²SCAN+rVV10": -2.03, "rev-vdW-DF2": -1.63, "optB88-vdW": -1.97, "HSE06-D3(BJ)": -1.97, "ωB97M-V": -2.1, "spread": "0.47 eV (23%)"}, "vibrations": "calculated", "desorption": {"log10_prefactor_per_second_at_250_C": 22.8, "log10_rate_constant_per_second": {"r²SCAN+rVV10": [0.0, 4.4, 7.3], "rev-vdW-DF2": [4.7, 8.2, 10.5], "optB88-vdW": [0.7, 4.9, 7.8], "HSE06-D3(BJ)": [0.7, 5.0, 7.8], "ωB97M-V": [-0.9, 3.6, 6.7], "spread": [5.6, 4.6, 3.8]}}}, "fastest_reaction_by_r²SCAN+rVV10_at_250_C": {"equation": "O–H* + HfCp(OMe)₃ → O–Hf(C₅H₅)(OMe)₂* + MeOH", "doubts": ["Some of these results are doubtful; see the notes after them."], "sort": "exchange of its OMe with the face's O–H", "lengths_at_its_top_Å": {"O–H, parting": 1.23, "H–O, forming": 1.23, "O–Hf, forming": 2.19}, "barrier_eV": {"r²SCAN+rVV10": 0.25, "rev-vdW-DF2": 0.17, "optB88-vdW": 0.19, "HSE06-D3(BJ)": 0.27, "ωB97M-V": 0.32, "spread": "0.15 eV (60%)"}, "top_eV": {"r²SCAN+rVV10": -1.78, "rev-vdW-DF2": -1.47, "optB88-vdW": -1.78, "HSE06-D3(BJ)": -1.7, "ωB97M-V": -1.79, "spread": "0.32 eV (18%)"}, "reaction_energy_with_the_by_product_in_the_gas_eV": {"r²SCAN+rVV10": -1.54, "rev-vdW-DF2": -1.23, "optB88-vdW": -1.49, "HSE06-D3(BJ)": -1.64, "ωB97M-V": -1.72, "spread": "0.49 eV (32%)"}, "desorption_barrier_of_the_by_product_eV": {"r²SCAN+rVV10": 0.43, "rev-vdW-DF2": 0.41, "optB88-vdW": 0.48, "HSE06-D3(BJ)": 0.3, "ωB97M-V": 0.31, "spread": "0.18 eV (42%)"}, "vibrations": "calculated", "log10_prefactor_per_second_at_250_C": 11.7, "notes_on_the_results": {"doubts": ["Its top is that of an earlier step, on the one way that DFT traced back from its path's start, and another way might be lower."]}}, "log10_rate_of_the_fastest_reaction_per_site_per_second": {"r²SCAN+rVV10": [4.1, 4.1, 4.1], "rev-vdW-DF2": [4.1, 4.1, 3.9], "optB88-vdW": [4.1, 4.1, 4.1], "HSE06-D3(BJ)": [4.1, 4.1, 4.1], "ωB97M-V": [4.1, 4.1, 4.1], "spread": [0.0, 0.0, 0.2]}, "other_reactions": [{"equation": "HfCp(OMe)₃ → Hf(C₅H₅)(OMe)₂* + OMe*", "doubts": ["Some of these results are doubtful; see the notes after them."], "r²SCAN+rVV10": {"top_eV": -1.5, "reaction_energy_eV": -1.76}, "notes_on_the_results": {"doubts": ["At 250 °C its product mostly falls back.", "Another proposed path, which might be lower, came to nothing in DFT.", "On its path the molecule comes near its periodic image, so the values include that contact."]}}, {"equation": "O–H* + HfCp(OMe)₃ → O–Hf(OMe)₃* + CpH", "doubts": ["Some of these results are doubtful; see the notes after them."], "r²SCAN+rVV10": {"top_eV": -0.98, "reaction_energy_with_the_by_product_in_the_gas_eV": -2.13}, "notes_on_the_results": {"doubts": ["Another proposed path, which might be lower, came to nothing in DFT.", "A stretch of its way has no located saddle, and a higher one may lie there.", "On its path the molecule comes near its periodic image, so the values include that contact.", "A path with a saddle 0.61 eV lower was passed over, for its poorer product or its other stages."]}}]}}, "comparison": {"about": "These are calculated steps on ideal slabs, and no forecast of whether or where a film grows, even where the methods agree. A rule that we built on such steps called 22 of 50 published cases of selective deposition rightly (44%), where always saying “no selectivity” gets 25. What follows comes from the same states as the rates above. The precursor's uptake is how often an empty site gains it for at least a second. Where the bound molecule stays that long, every collision is assumed to count, less any that a calculated saddle before that state turns back. Otherwise it's the collisions times the chance of its likeliest reaction that leaves its central atom there. It has a range where a product can fall back or carry that atom off, or where the whole molecule, if it ignored its neighbours, would fill most sites but leaves within a second, as the further step that uses that state up takes a second or no time. Where r²SCAN+rVV10 has a by-product leave within that second, its calculated exit is the further step, and gives no range.", "log10_of_the_precursor's_uptake_on_Cu(111)_over_that_on_Al₂O₃": {"r²SCAN+rVV10": [-1.2, "-2.5 to -1.4", "-4.4 to -2.4"], "rev-vdW-DF2": [-7.6, -7.7, "-8.4 to -7.0"], "optB88-vdW": ["-5.4 to -4.4", -6.0, "-7.3 to -5.5"], "spread": [6.4, 6.3, 4.6]}, "at_250_C": "By r²SCAN+rVV10, on Cu(111) the precursor is taken up by reacting (HfCp(OMe)₃ → Hf(OMe)₃* + C₅H₅*), at about 10^2 s⁻¹, or at about 10^3 s⁻¹ if the product of another path (HfCp(OMe)₃ → Hf(C₅H₅)(OMe)₂* + OMe*), which can fall back, is used up at once. On Al₂O₃ the precursor is taken up by reacting (O–H* + HfCp(OMe)₃ → O–Hf(C₅H₅)(OMe)₂* + MeOH), at about 10^4 s⁻¹. Its calculated uptake is at least tenfold faster on Al₂O₃ by all 3 methods. It's over 1 s⁻¹ on both by r²SCAN+rVV10."}, "run_times": {"about": "Measured hours of all the calculations that this pair draws on, most of which other records share. A card is a GPU.", "programs": ["dft", "dft", "PET-MAD-S 1.6.0", "dft-python", "simple-dftd3 1.7"], "r²SCAN+rVV10": {"core_hours": 1582.87}, "rev-vdW-DF2": {"core_hours": 65.26}, "optB88-vdW": {"core_hours": 58.0}, "HSE06-D3(BJ)": {"core_hours": 11.1, "card_hours": 0.01}, "ωB97M-V": {"core_hours": 68.45, "card_hours": 0.01}, "searches, and other runs": {"core_hours": 335.49, "card_hours": 0.13}}}